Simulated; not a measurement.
{"formula": "Hf3ZrO8", "space_group": "I-42m", "property": "point defect", "of": {"defect": "Nb on Hf's site", "site": ["Hf", "2a", 0, 0, 0]}, "method": {"name": "HSE06 supercell at one k-point, with the atoms relaxed from where r²SCAN left them after a search in PBEsol, and corrected for its size, with r²SCAN's changes of energy in a larger supercell of 144 atoms", "program": "VASP 6.6.1, with our DFT code for the band gap and the permittivities, and pydefect 0.10.1 for the correction", "known_error": "Twenty donors' levels were 0.13 eV from measured ones on average, but the eight deeper than 0.1 eV were 0.3 off and the worst 1.2; those tests had no larger supercell and no relaxation in the hybrid."}, "notes": ["Where Nb has a partly filled d or f shell, its levels are less sure, since its starting structures and spins are r²SCAN's, and a hybrid too can misplace such a shell.", "Each charge's spin was chosen in PBEsol, at a k-point that splits degenerate levels, so a higher one may be the true one. Only the nearest neighbours are listed, so longer bonds may be left out. An element's sites are numbered in the order in which the structure lists them.", "The remaining notes are on the crystal's structure and ground state.", "The gap in r²SCAN is typically 20 to 30% too narrow, by our tests."], "caution": "Some of these results are doubtful; see the notes after them.", "structure": {"cell": {"a": 5.067, "c": 10.419}, "sites": [["Hf", "2a", 0, 0, 0], ["Hf", "4d", 0, 0.5, 0.25], ["Zr", "2b", 0, 0, 0.5], ["O", "8i", 0.2487, 0.2487, 0.0985], ["O", "8i", 0.2498, 0.2498, 0.3478]], "relaxed_in": "r²SCAN", "starting_structure": "an ordered model of a disordered alloy, made by putting other elements into a structure from the Materials Project or the Crystallography Open Database and relaxing it with the learned potential PET-OMat"}, "values": {"host_band_gap_eV": 6.17, "stable_charges": [1, 0, -1], "transition_levels": [{"charges": "+1/0", "above_valence_band_eV": 3.89, "below_conduction_band_eV": 2.28}, {"charges": "0/-1", "above_valence_band_eV": 4.43, "below_conduction_band_eV": 1.75}], "capture_of_a_carrier": {"charge_before": 0, "captures": "hole", "zero_phonon_line_eV": 3.89, "relaxation_energy_eV": 1.12, "mean_phonon_energy_meV": 70, "huang_rhys_factor": 16.0, "classical_barrier_to_nonradiative_capture_eV": 1.73, "emission_peak_if_radiative_eV": 2.78, "emission_width_at_300_K_eV": 0.7}}, "ground_state": {"method": "r²SCAN", "program": "our DFT code", "energy_above_hull_meV_per_atom": 43, "magnetic_order": "none"}, "notes_on_the_results": {"notes": ["Charges from +1 to −1 were calculated, in a supercell of 60 atoms whose images lie 9.6 Å apart. There, at one mean-value k-point, away from Γ, VASP relaxed 21 defect structures with PBEsol, and then, with r²SCAN, the best at each charge that the defect held. A relaxation stops, often at its first step in the second functional, once it is predicted to gain under 4 meV more in the first or 8 meV in the second, and that gain is counted. One that runs out of steps may have up to 50 meV left. The size correction (after Kumagai and Oba) uses a static permittivity of 17 to 129 by axis. Each of two sites of Hf had its own search through the charges. The numbers here are for the site Hf1, on which the defect costs least in r²SCAN, to within 0.05 eV, at a charge of 0.", "VASP then relaxed the perfect cell and three of the defect's structures in HSE06, on the same lattice. The perfect cell's atoms hardly moved. The valence-band top is the perfect cell's highest level, moved by r²SCAN's step from its k-point to the true top. The gap of 6.17 eV is HSE06's by our DFT code on r²SCAN's structure, plus the 0.02 eV by which relaxing widened it at the cell's k-point. These values leave out spin–orbit coupling, which hardly changes the ground state's gap.", "With r²SCAN, VASP also relaxed the states that are stable or nearly so in a larger supercell, of 144 atoms whose images lie 11.9 Å apart, and corrected them likewise. That changed their energies by +0.01 eV at +1, 0.00 eV at 0 and +0.04 eV at −1. HSE06 wasn't run in that cell, and its energies at those charges are given the same changes.", "As the Fermi level rises through the gap, the defect's charge goes from +1 to 0, then −1. (+1/0) lies 3.89 eV above the valence-band top and 2.28 eV below the conduction-band bottom. (0/−1) lies 4.43 eV above the valence-band top and 1.75 eV below the conduction-band bottom.", "Counting from the valence-band top, the study from r²SCAN's energies, in HSE06's gap of 6.15 eV on r²SCAN's structure, has (+1/0) at 4.03 eV; (0/−1) at 4.44 eV.", "At a charge of +1, it has 8 O at 1.93 to 2.47 Å, where Hf had 8 O at 2.06 to 2.40 Å. At a charge of 0, with one unpaired electron and 94% of the atoms' spin on one Nb, it has 8 O at 2.02 to 2.45 Å, where Hf had 8 O at 2.06 to 2.40 Å. At a charge of −1, with two unpaired electrons and 94% of the atoms' spin on one Nb, it has 8 O at 2.14 to 2.42 Å, where Hf had 8 O at 2.06 to 2.40 Å.", "The defect's own relaxation in HSE06 gained 0.01 eV at +1, 0.01 eV at 0 and 0.01 eV at −1.", "At a charge of 0 the defect can capture a hole from the valence-band top, which frees 3.89 eV. The atoms then move, by 3.0 amu^½ Å in mass-weighted distance, and give 1.12 eV to phonons, so the emission peaks at 2.78 eV. Of that relaxation, 0.45 eV is the correction for the cell's size, mostly for the ions' polarisation beyond it. The motion and its forces are only those within the cell. By the forces that set off that motion, the phonons' mean energy is 70 meV, and so the Huang–Rhys factor is 16. That makes the band 0.66 eV wide at half its height in the cold, and 0.70 eV at 300 K. The two states' parabolas cross 1.7 eV up, which is the classical barrier to capture without light. Any error in HSE06's gap passes into these energies. Stiff modes rule the phonons' mean energy, so the Huang–Rhys factor is a lower bound. In our one test, HSE06 put the emission of C in GaN 0.6 eV too low.", "The levels on the other site are only for information, and are from r²SCAN's energies in the first supercell, counted from HSE06's valence-band top. On Hf2 it costs 0.05 eV more in mid-gap, and has (+1/0) at 4.02 eV; (0/−1) at 4.34 eV.", "HSE06 often makes so wide a gap too narrow, by a few tenths of an eV or, in the widest, by over 2 eV, so levels may lie further from one edge or both than is given, and one just inside the true gap may be missed."]}, "run_times": {"this_property": ["Our DFT code, HSE06 single point with band energies (12 atoms, 75 k-points, bands at 6 k-points): 74 s on 16 vCPUs (AMD EPYC).", "Our DFT code, r²SCAN single point with band energies (12 atoms, 147 k-points, bands at 4 k-points): 9 s on 4 vCPUs (AMD EPYC).", "Our DFT code, r²SCAN DFPT Γ-point phonons, permittivity and Born charges with their ground state (12 atoms, 75 k-points, further k-points of its own for the field's response): 20 s on 16 vCPUs (AMD EPYC).", "pydefect, finite-size charge corrections, 25 runs: 2 to 4 s each on 4 vCPUs, summing to 64 s.", "Its runs, timed or not, include those on the perfect crystal, and the semilocal search for the defect's structures."]}}